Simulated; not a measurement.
{"fragment": "Co(CO)3", "formula": "CoC3O3", "face": "CoAl(110)", "about": "Part of a network of reactions for the thermal atomic layer deposition of CoAl on itself. The slab was cut from the crystal at rev-vdW-DF2's lattice (a = 2.839 Å), and is 6.2 Å thick, with its lowest 50% of atoms held and Al and Co outermost. It's the face that NiAl and RhAl have lowest in rev-vdW-DF2, and its surface energy is 5% above that of CoAl's own lowest, (210), at the middle of the film's range of chemical potentials. In rev-vdW-DF2's tests of this slab with Cl, CO and an adatom, a finer k-mesh than the energies' moved an energy of adsorption by up to 0.02 eV (0.8%), a wider cell (where the site was the same) by 0.006 eV (0.3%), and more held layers by 0.04 eV (1.9%), where the percentages are of those energies' mean size. The clean slab has no moment in rev-vdW-DF2, but r²SCAN+rVV10 has a magnetic state that is 41 meV an atom lower, which isn't used.", "method": "Plane-wave PAW DFT. rev-vdW-DF2 made the structures and vibrations, from starts that learned potentials proposed, and r²SCAN+rVV10, optB88-vdW and RPBE are single points on those structures. optB88-vdW is close kin to rev-vdW-DF2, so their agreement shows little, and RPBE has no dispersion, so it binds large fragments too weakly. A star marks what is adsorbed. Each fragment is alone in its cell on a clean face, where a film that grows is crowded and rough. Energies are electronic, with no zero-point energy unless they say so. The slab is Al32Co32, with its lowest 32 atoms held, in a cell of 0.91 nm² by 25 Å, with a dipole correction. Its k-mesh is 2×2 shifted for structures and 3×3 shifted for energies, which are extrapolated from a Gaussian smearing of 0.2 eV. Each energy had a search for lower electronic states. rev-vdW-DF2's also tested for a magnet, and the other methods have spin only where it found one. Free molecules and solids were relaxed in rev-vdW-DF2 too, in cells and meshes of their own, and each method has one cutoff for them and the slab. Atoms count as bonded within 1.22 times the sum of their covalent radii plus 0.1 Å, and hollows of different stacking aren't told apart. Wavenumbers are with the slab held still, so by the reduced mass the stretch of a bond to one of its atoms is too low, by up to about half where that atom is much the lighter.", "search": "The learned potential PET-MAD relaxed 112 starts, which were made by docking it at random sites. It then tried 96 changes to the lowest. Another learned potential relaxed 144 more starts. DFT relaxed 5 of the proposed structures.", "known_errors": ["Against 9 binding energies of H, O and small molecules on Ru, Rh and Ir, derived from measurements, the mean absolute error was 0.33 eV (29% of the mean size) in rev-vdW-DF2, 0.49 (43%) in r²SCAN+rVV10, 0.33 (29%) in optB88-vdW and 0.29 (25%) in RPBE. In rev-vdW-DF2, all of them were too strong. RPBE's error is mostly that of NH₃ and two alkanes, which it binds too weakly or not at all. In rev-vdW-DF2, 7 differences between them of over 0.2 eV (0.61 on average) were 25% off, and 100% had the right sign. So rev-vdW-DF2 missed our pass mark (0.2 eV and 25%, with differences under 50% off and 85% right in sign). Trends between faces are barely tested. No measured case had a halogen, a precursor or a large ligand, or was on Mo or a compound.", "In all 26 whole reactions that were checked against tabulated enthalpies (of metal halides, carbonyls and RuO₄), all four methods put the way from the gaseous precursor to the film too far uphill, by a mean 1.6 to 1.9 eV a molecule (47% to 57% of the mean size). Their spread doesn't show this error, and how it's shared among the steps is unknown.", "A random 75 early fragments were searched again, about three times as hard and from another seed. In rev-vdW-DF2 that found a state over 0.1 eV lower (3% of a mean formation energy) in 6 of them, by at most 0.8 eV. The larger ones among them had had about 50 to 65 starts on PET-MAD, where later ones have 112."], "first_starts_that_became_something_else_on_PET-MAD": {"Co(CO)2* + CO*": 3}, "formation_energy_eV": {"reaction": "Co(solid) + 3 CH4(g) + 3 H2O(g) → Co(CO)3* + 9 H2(g)", "rev-vdW-DF2": 3.4, "r²SCAN+rVV10": 4.25, "optB88-vdW": 3.18, "RPBE": 4.53, "range": "1.35 eV, 35% of their mean size (1.07 eV without RPBE)", "signs": "agree"}, "in_rev-vdW-DF2": {"bonded": "Co to 1 Al and 2 Co; C to 1 Co (×2)", "bonds_to_the_slab_Å": {"Co1–Al(s)": [2.39], "Co1–Co(s)": [2.4, 2.4], "C2–Co(s)": [1.9], "C6–Co(s)": [1.9]}, "own_bonds_Å": {"Co1–C2": 1.88, "C2–O3": 1.19, "Co1–C4": 1.75, "C4–O5": 1.15, "Co1–C6": 1.88, "C6–O7": 1.19}, "bader_charge_e": -1.02, "bader_charges_e": {"Co1": 0.06, "C2": 0.65, "O3": -1.1, "C4": 0.93, "O5": -1.1, "C6": 0.65, "O7": -1.1}, "work_function_eV": {"clean": 5.0, "with_it": 5.83}, "d_band_centre_of_the_bonded_atoms_when_clean_eV": -0.72, "largest_move_of_a_slab_atom_Å": 0.16, "wavenumbers_cm-1": "38 51 54 64 109 110 178 216 232 344 399 407 411 439 444 448 529 531 1742 1767 2012", "poses_and_their_eV_above_it_on_the_structures_mesh": [["Co to 1 Al and 2 Co; C to 1 Co (×2)", 0.0], ["Co to 2 Al and 2 Co; C to 1 Co; C to 1 Al and 1 Co; O to 1 Al", 0.08], ["Co to 2 Al and 2 Co; C to 1 Al and 1 Co (×2); O to 1 Al (×2)", 0.1]], "structure_Å": "Co1 0.00 0.00 1.76; C2 0.67 1.76 1.81; O3 0.93 2.59 2.61; C4 0.72 -0.51 3.27; O5 1.24 -0.88 4.24; C6 -1.43 -1.21 1.81; O7 -2.13 -1.74 2.61; Al(s) 1.35 -0.95 0.02; Co(s) 0.50 1.48 -0.07; Co(s) -1.23 -0.97 -0.07"}, "run_times": ["a search for a fragment's poses with the learned potential PET-MAD (71 atoms): 733 s on 16 vCPUs (AMD EPYC).", "relaxations with a learned potential, and not DFT (71 atoms): 32 s on one shared H100.", "rev-vdW-DF2 relaxation of a slab, 6 runs (64 to 71 atoms): 17 to 355 s each on 16 vCPUs (AMD EPYC).", "rev-vdW-DF2 single point on a slab, with a search for lower electronic states, 4 runs (64 to 71 atoms): 11 to 976 s each on 16 vCPUs (AMD EPYC, Intel Xeon).", "r²SCAN+rVV10 single point on a slab, with a search for lower electronic states, 2 runs (64 to 71 atoms): 66 to 154 s each on 16 vCPUs (AMD EPYC).", "optB88-vdW single point on a slab, with a search for lower electronic states, 2 runs (64 to 71 atoms): 23 to 35 s each on 16 vCPUs (AMD EPYC, Intel Xeon).", "RPBE single point on a slab, with a search for lower electronic states, 2 runs (64 to 71 atoms): 18 to 51 s each on 16 vCPUs (AMD EPYC, Intel Xeon).", "rev-vdW-DF2 force constants of an adsorbate by finite differences in the DFT code, 2 runs (71 atoms): 354 to 366 s each on 16 vCPUs (AMD EPYC, Intel Xeon)."]}